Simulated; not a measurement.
{"formula": "CeMn2Ge4O12", "space_group": "P4/nbm", "property": "orbital make-up of the electronic states", "method": {"name": "r²SCAN+U (U = 1 eV on Ce and 1.7 eV on Mn), with Löwdin's projections of the states", "program": "dft", "known_error": "We haven't tested it with a U on an f shell, and without a U another choice of orbitals often changes a share by 10 to 60% of itself, and typically moves a centre by 0.1 eV, or by 0.3 for an early metal's d and 0.7 for a metal's p."}, "notes": ["The DFT code projects the states on free atoms' orbitals, made orthogonal by Löwdin's method, and our own script averages over energy, so counts and shares are approximate.", "A shell's centre is the mean energy of the middle 80% of its filled states, over all its element's atoms, and its marks are the means around their 10% and 90% points. Its count includes its share of the bonds, so a formally empty shell has one too.", "What a shell has below the lowest energy that is counted, as in the 2s bands of N, O and F, is left out, so its count can be short.", "Energies are from the valence-band top, and states are counted down to −12 eV, or −17 for Ge 4s. A shell may have gaps between its marks, so its centre is a mean and needn't be a level. Weight in a distant band can pull a mark far out, and the centre too.", "The U lowers the filled states of the shell that it acts on and raises the empty ones, so these figures depend on its size.", "The shares of the highest filled and the lowest empty state are means over any states that are degenerate with them. Those within 0.3 eV can differ, since a flatter band nearby can outweigh that state.", "The rest of the states lies in shells that aren't named, such as most elements' outer s, or in no orbital, as between the atoms. Most metals' empty p shells aren't projected on, so their neighbours' counts and shares take in part of that weight.", "The d shell of Ce is wide enough to take in part of the neighbours' states, so its weight in the filled states can be too high.", "These states are calculated without spin–orbit coupling, which would split Ce 4f.", "The remaining notes are on the crystal's structure and ground state.", "In our tests on oxides of divalent Mn or Ni, the gap in r²SCAN with a U was mostly too narrow, by up to 1.8 eV.", "r²SCAN+U can choose the wrong magnetic order, or give one to a crystal that really has none."], "values": {"filled_shells": {"Ce 5d": {"electrons_per_atom": 1.4, "centre_eV": -4.63, "lower_mark_eV": -7.0, "upper_mark_eV": -2.8}, "Ce 4f": {"electrons_per_atom": 0.8, "centre_eV": -2.89, "lower_mark_eV": -5.0, "upper_mark_eV": -1.2}, "Mn 3d": {"electrons_per_atom": 5.1, "centre_eV": -2.5, "lower_mark_eV": -4.8, "upper_mark_eV": -0.6}, "Ge 4s": {"electrons_per_atom": 0.6, "centre_eV": -8.69, "lower_mark_eV": -10.3, "upper_mark_eV": -6.4}, "Ge 4p": {"electrons_per_atom": 1.0, "centre_eV": -5.61, "lower_mark_eV": -7.3, "upper_mark_eV": -3.6}, "O 2p": {"electrons_per_atom": 5.0, "centre_eV": -3.89, "lower_mark_eV": -6.9, "upper_mark_eV": -2.0}}, "shares_within_0.3_eV_of_the_valence_band_top_percent": {"Mn 3d": 54, "O 2p": 36, "Ce 4f": 2, "Ge 4p": 2, "Ge 4s": 1, "Ce 5d": 1, "the rest": 5}, "shares_within_0.3_eV_of_the_conduction_band_bottom_percent": {"Ce 4f": 94, "O 2p": 4, "the rest": 1}, "shares_of_the_highest_filled_state_percent": {"Mn 3d": 53, "O 2p": 38, "Ce 4f": 2, "Ge 4p": 2, "the rest": 5}, "shares_of_the_lowest_empty_state_percent": {"Ce 4f": 96, "O 2p": 2, "the rest": 1}}, "structure": {"origin_choice": 2, "cell": {"a": 9.876, "c": 4.912}, "sites": [["Ce", "2a", 0.25, 0.25, 0], ["Mn", "4e", 0, 0, 0], ["Ge", "8l", 0.5245, 0.25, 0.5], ["O", "8m", 0.1303, 0.8697, 0.3279], ["O", "16n", 0.0633, 0.1658, 0.2451]], "relaxed_in": "r²SCAN+U (U = 1 eV on Ce and 1.7 eV on Mn)", "starting_structure": "a calculated one from the Materials Project"}, "ground_state": {"method": "r²SCAN+U", "program": "dft", "energy_above_hull_meV_per_atom": 0, "magnetic_order": "antiferromagnetic"}, "run_times": {"this_property": ["r²SCAN+U single point with density of states (76 atoms, 3×3×3 k-mesh, 6×6×6 k-mesh for the density of states, spin-polarised): 5.4 min on 16 vCPUs (AMD EPYC)."]}}